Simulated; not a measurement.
{"material": "amorphous SiO₂/largely crystalline HfO₂ with an oxide layer of 50% Ba and 50% Po", "family": "dipole layers between amorphous silica and largely crystalline hafnia", "design": {"dopant": "Ba", "codopant": "Po", "share": 50}, "added_cations_1e14_per_cm2": {"Ba": 3.63, "Po": 3.63}, "method": "Learned potentials made this structure. NEP89 quenched the two films, and PET-MAD relaxed them, and then, with every mass set to 25 u, melted the middle of the stack at 5000 K, held it at 3200 K for 4.5 ps, cooled it to 1400 K in 9 ps and then to 100 K, and relaxed it. r²SCAN at 500 eV (PAW, Γ point, dipole correction) then relaxed it for up to 12 steps, towards 0.12 eV/Å. Atoms tagged 0 stayed where the potentials put them, and those tagged 2 moved as one body. The undoped stacks' and crystalline oxides' values were calculated beforehand in the DFT code, with the same PAW files. A threshold shift is the vacuum step of a blank, which is the same stack with a layer of HfO₂, less this stack's.", "check_against_measurements": "This method missed its check: for six elements, differences between mean shifts were 0.32 V off, where 0.25 was allowed and predicting no change gives 0.44. That supports a large change's direction, and not its size. The other quantities are unchecked. No measured shift was compared for Ba. No measured shift was compared for Po.", "limits": "There is no silicon channel, gate metal or fixed charge, and the layer was put at the interface by hand. The potentials have no explicit long-range electrostatics. PET-MAD's energies favour large dipoles more than r²SCAN's do, so it probably exaggerates differences between layers. The slab's free faces can set its gap. The melt's height is fixed by an assumed volume for each oxide, which the added thickness mostly repeats.", "note": "This is one small glass. Its step scatters from glass to glass by 0.6 to 1.2 V, depending on the layer, so only the mean of many is a prediction. A state's shares are as the DFT code divides it among the atoms, and another division would give other shares.", "zero_of_the_shifts": "The blank only adds HfO₂ to HfO₂, which should shift nothing, yet its vacuum step lies 0.26 ± 0.05 V from that of the stack with no layer, for an unknown cause. So the zero of these shifts is unsure by about that much, and those from the blank were mostly more negative than the measured ones.", "threshold_shift_of_all_cells_V": {"mean": -1.152, "standard_error": 0.073, "cells": 127, "mean_from_the_stack_with_no_layer": -0.888}, "r2SCAN": {"vacuum_step_hafnia_less_silica_eV": -0.847, "slab_gap_eV": 0.867, "highest_filled_state_shares": {"Si": 0.02, "O": 0.38, "Hf": 0.01, "Ba": 0.01, "Po": 0.59}, "lowest_empty_state_shares": {"Si": 0.01, "O": 0.45, "Hf": 0.04, "Ba": 0.01, "Po": 0.49}, "threshold_shift_V": -0.572, "largest_force_left_eV_per_angstrom": 0.11, "dopants": {"Ba": {"effective_coordination_number": 6.52, "oxygen_bond_angstrom": 2.73, "share_of_its_oxygens_on_Si": 0.54, "share_of_its_oxygens_on_Hf": 0.62}, "Po": {"effective_coordination_number": 3.22, "oxygen_bond_angstrom": 2.09, "share_of_its_oxygens_on_Si": 0.38, "share_of_its_oxygens_on_Hf": 0.54}}, "Si_O_Si_bridges": 41, "oxygens_on_one_Si": 14, "O_O_bonds": 1}, "structure_from_the_learned_potentials": {"cell_angstrom": [10.5, 10.5, 30.0], "elements": "Si O O Si Si Si Si O O Si Si O Si O O O O O O Si O O Si O O O O Si O Si O Si O O O O O O Si O O O Si O Si O Si Si O Si O Si Si O O Si O O O O O O O Si O Si O O O O O O O O O Hf Hf Hf O O O Hf O Hf O Hf O Hf Hf Hf O O O Hf O O Hf Hf O O Hf Hf O O O Hf O O Hf O O Hf O O O O O Hf Hf O O Hf O O Hf O O Hf Hf O O O O O O O O O O O Hf O O O O O Ba O O O O O Po O Ba O Po O Ba O Ba Po O Po", "tags": "00011000001101010111011001100101111101110100111110001101111001001010101012121222221222212211211211212121112211121121212211221222211121121121112211111111111111111111", "positions_angstrom": [[0.76, 0.581, 6.078], [4.452, 4.374, 8.244], [8.65, 3.185, 6.967], [3.989, 0.532, 13.666], [8.422, 3.858, 10.236], [4.683, 7.5, 6.777], [5.706, 1.906, 6.17], [0.191, 9.733, 6.784], [2.17, 0.05, 5.425], [8.631, 1.666, 6.378], [6.554, 6.114, 10.505], [10.386, 8.907, 13.918], [9.533, 9.768, 7.927], [1.91, 4.056, 14.859], [4.379, 6.017, 6.164], [8.919, 4.286, 11.734], [1.183, 1.844, 7.003], [4.006, 10.001, 12.389], [7.001, 4.647, 9.984], [8.368, 5.431, 12.797], [5.341, 3.475, 5.906], [6.112, 0.257, 9.632], [4.511, 3.121, 11.892], [3.704, 10.429, 7.68], [3.813, 7.754, 8.133], [4.203, 7.274, 18.81], [1.713, 7.045, 13.344], [9.352, 4.511, 7.571], [2.787, 3.875, 6.267], [10.269, 8.817, 15.581], [4.206, 8.718, 5.787], [6.48, 4.268, 18.404], [10.287, 9.82, 9.367], [3.916, 2.01, 12.936], [2.58, 0.378, 14.455], [6.981, 0.648, 12.07], [7.197, 1.58, 5.627], [4.996, 6.557, 10.425], [3.202, 4.35, 9.36], [7.209, 6.334, 11.982], [8.646, 0.603, 7.62], [2.695, 5.894, 9.599], [1.56, 3.396, 7.214], [2.054, 3.38, 8.76], [3.681, 7.192, 9.651], [4.321, 6.113, 14.883], [0.256, 7.593, 12.988], [3.133, 10.022, 11.011], [9.476, 10.427, 11.8], [7.62, 7.162, 7.926], [9.89, 1.242, 5.384], [4.726, 0.668, 8.71], [6.76, 1.395, 10.631], [7.462, 3.467, 17.332], [8.622, 8.436, 7.923], [0.143, 9.691, 10.925], [7.284, 7.135, 9.501], [3.683, 0.68, 9.994], [3.447, 3.73, 10.833], [9.582, 4.357, 9.167], [0.354, 4.46, 6.935], [1.564, 10.396, 11.3], [4.675, 0.869, 5.45], [4.265, 4.461, 6.619], [3.172, 8.489, 10.466], [3.661, 10.243, 6.055], [0.163, 8.141, 11.438], [8.454, 5.859, 7.342], [9.56, 6.503, 13.124], [5.608, 1.663, 7.787], [8.07, 2.26, 10.15], [6.298, 7.531, 7.039], [2.464, 5.027, 20.119], [6.505, 1.646, 24.613], [4.797, 8.682, 20.958], [5.066, 1.645, 23.087], [6.022, 1.224, 19.329], [10.322, 5.14, 23.083], [6.179, 10.394, 22.8], [8.949, 5.139, 24.551], [3.653, 6.9, 22.608], [10.317, 1.644, 23.084], [5.276, 3.218, 18.907], [5.064, 8.646, 23.093], [3.651, 10.398, 22.605], [7.652, 10.393, 24.185], [8.911, 3.385, 22.6], [3.469, 6.716, 20.592], [7.655, 6.893, 24.186], [7.655, 3.39, 24.183], [7.064, 8.978, 13.961], [0.736, 10.022, 16.188], [3.693, 8.65, 24.565], [8.766, 6.879, 20.406], [7.729, 1.847, 20.178], [8.905, 6.895, 22.601], [3.278, 10.171, 20.493], [8.908, 0.004, 20.415], [1.253, 8.645, 24.612], [2.718, 5.618, 17.17], [2.402, 6.895, 24.19], [8.961, 3.481, 20.437], [6.188, 3.393, 22.792], [10.203, 1.638, 20.919], [6.05, 8.428, 16.977], [0.924, 1.651, 19.142], [0.938, 3.392, 22.792], [6.51, 5.141, 24.613], [8.747, 1.884, 17.197], [4.583, 10.283, 18.907], [3.092, 8.427, 16.512], [2.404, 3.392, 24.186], [2.428, 1.767, 20.451], [9.45, 6.256, 18.549], [0.931, 6.894, 22.799], [2.289, 8.428, 20.597], [0.929, 10.396, 22.799], [5.867, 8.49, 19.122], [2.4, 10.396, 24.189], [8.945, 8.645, 24.556], [8.988, 7.684, 18.44], [4.272, 6.734, 16.836], [3.695, 1.645, 24.562], [3.66, 3.391, 22.604], [3.716, 3.497, 20.486], [6.18, 6.896, 22.802], [1.258, 5.142, 24.612], [10.316, 8.645, 23.085], [5.071, 5.142, 23.089], [9.882, 5.192, 20.986], [2.082, 2.72, 17.784], [9.754, 8.669, 20.845], [8.901, 10.395, 22.598], [4.83, 5.14, 21.017], [4.886, 1.596, 20.965], [6.505, 8.644, 24.616], [1.906, 10.383, 18.697], [8.098, 1.239, 15.338], [1.252, 1.648, 24.614], [9.663, 0.526, 18.564], [6.919, 10.063, 15.796], [0.1, 7.336, 16.017], [3.698, 5.144, 24.558], [8.945, 1.64, 24.558], [9.981, 3.14, 18.714], [7.461, 4.586, 19.662], [0.067, 1.401, 13.914], [4.962, 4.31, 12.873], [7.852, 4.814, 14.148], [6.808, 0.811, 17.45], [6.896, 7.159, 20.076], [10.289, 2.6, 16.12], [1.105, 4.231, 16.832], [5.831, 5.439, 17.468], [8.114, 6.514, 16.236], [8.751, 9.206, 16.007], [2.762, 10.386, 16.613], [5.664, 2.512, 10.975], [1.067, 7.773, 18.394], [7.106, 9.951, 19.813], [6.134, 3.164, 14.993], [7.677, 9.22, 12.117], [5.191, 0.424, 14.761], [2.99, 5.351, 13.6]]}, "structure_after_r2SCAN": {"cell_angstrom": [10.5, 10.5, 30.0], "elements": "Si O O Si Si Si Si O O Si Si O Si O O O O O O Si O O Si O O O O Si O Si O Si O O O O O O Si O O O Si O Si O Si Si O Si O Si Si O O Si O O O O O O O Si O Si O O O O O O O O O Hf Hf Hf O O O Hf O Hf O Hf O Hf Hf Hf O O O Hf O O Hf Hf O O Hf Hf O O O Hf O O Hf O O Hf O O O O O Hf Hf O O Hf O O Hf O O Hf Hf O O O O O O O O O O O Hf O O O O O Ba O O O O O Po O Ba O Po O Ba O Ba Po O Po", "tags": "00011000001101010111011001100101111101110100111110001101111001001010101012121222221222212211211211212121112211121121212211221222211121121121112211111111111111111111", "positions_angstrom": [[0.76, 0.581, 6.078], [4.452, 4.374, 8.244], [8.65, 3.185, 6.967], [3.698, 0.726, 13.654], [8.404, 3.839, 10.234], [4.683, 7.5, 6.777], [5.706, 1.906, 6.17], [0.191, 9.733, 6.784], [2.17, 0.05, 5.425], [8.631, 1.666, 6.378], [6.567, 6.129, 10.516], [10.401, 8.95, 13.816], [9.533, 9.768, 7.927], [1.737, 4.172, 14.766], [4.379, 6.017, 6.164], [8.906, 4.224, 11.748], [1.183, 1.844, 7.003], [3.864, 10.182, 12.424], [7.004, 4.656, 9.99], [8.404, 5.416, 12.79], [5.341, 3.475, 5.906], [6.078, 0.296, 9.672], [4.481, 3.212, 11.854], [3.704, 10.429, 7.68], [3.813, 7.754, 8.133], [3.832, 7.494, 18.696], [1.708, 7.126, 13.269], [9.352, 4.511, 7.571], [2.787, 3.875, 6.267], [9.983, 8.906, 15.401], [4.206, 8.718, 5.787], [6.108, 4.488, 18.282], [10.409, 9.777, 9.257], [3.803, 2.212, 12.96], [2.222, 0.586, 14.342], [6.995, 0.76, 12.212], [7.197, 1.58, 5.627], [4.999, 6.517, 10.4], [3.184, 4.386, 9.34], [7.252, 6.316, 11.981], [8.646, 0.603, 7.62], [2.686, 5.932, 9.579], [1.56, 3.396, 7.214], [2.054, 3.38, 8.76], [3.703, 7.215, 9.664], [4.083, 6.174, 14.811], [0.218, 7.645, 12.875], [3.091, 10.066, 10.995], [9.405, 10.55, 11.525], [7.62, 7.162, 7.926], [9.89, 1.242, 5.384], [4.726, 0.668, 8.71], [6.743, 1.373, 10.732], [7.097, 3.69, 17.222], [8.622, 8.436, 7.923], [0.069, 9.744, 10.855], [7.286, 7.117, 9.484], [3.651, 0.707, 9.961], [3.396, 3.76, 10.799], [9.582, 4.357, 9.167], [0.354, 4.46, 6.935], [1.532, 10.388, 11.227], [4.675, 0.869, 5.45], [4.265, 4.461, 6.619], [3.26, 8.516, 10.499], [3.661, 10.243, 6.055], [0.133, 8.17, 11.346], [8.454, 5.859, 7.342], [9.657, 6.423, 13.058], [5.608, 1.663, 7.787], [8.022, 2.262, 10.158], [6.298, 7.531, 7.039], [2.078, 5.274, 19.994], [6.08, 1.902, 24.499], [4.389, 8.924, 20.856], [4.642, 1.9, 22.973], [5.656, 1.447, 19.221], [9.898, 5.396, 22.969], [5.754, 10.649, 22.686], [8.525, 5.394, 24.437], [3.229, 7.156, 22.494], [9.892, 1.9, 22.97], [4.905, 3.447, 18.789], [4.64, 8.902, 22.979], [3.227, 10.654, 22.491], [7.228, 10.649, 24.071], [8.487, 3.64, 22.486], [3.064, 6.958, 20.471], [7.23, 7.148, 24.072], [7.231, 3.645, 24.069], [6.149, 8.984, 14.117], [0.39, 10.089, 16.145], [3.269, 8.906, 24.451], [8.395, 7.132, 20.289], [7.343, 2.087, 20.114], [8.48, 7.15, 22.487], [2.872, 10.426, 20.358], [8.526, 0.257, 20.305], [0.828, 8.901, 24.498], [2.3, 5.874, 17.028], [1.978, 7.15, 24.076], [8.581, 3.719, 20.31], [5.763, 3.648, 22.678], [9.825, 1.887, 20.805], [5.752, 8.65, 16.97], [0.561, 1.904, 19.004], [0.514, 3.648, 22.678], [6.086, 5.396, 24.499], [8.369, 2.078, 17.083], [4.207, 10.525, 18.813], [2.822, 8.674, 16.336], [1.979, 3.648, 24.072], [2.024, 2.066, 20.337], [9.092, 6.5, 18.437], [0.507, 7.15, 22.685], [1.901, 8.671, 20.473], [0.505, 10.651, 22.685], [5.489, 8.724, 19.045], [1.975, 10.651, 24.075], [8.521, 8.9, 24.442], [8.635, 7.922, 18.325], [3.881, 6.931, 16.719], [3.27, 1.901, 24.448], [3.236, 3.647, 22.49], [3.34, 3.743, 20.362], [5.755, 7.151, 22.688], [0.834, 5.398, 24.498], [9.892, 8.901, 22.971], [4.647, 5.398, 22.974], [9.485, 5.434, 20.88], [1.73, 2.962, 17.638], [9.365, 8.923, 20.746], [8.477, 10.651, 22.484], [4.433, 5.391, 20.906], [4.476, 1.855, 20.854], [6.081, 8.899, 24.501], [1.535, 10.649, 18.618], [7.688, 1.416, 15.266], [0.828, 1.904, 24.5], [9.291, 0.748, 18.461], [6.521, 10.164, 15.676], [-0.282, 7.428, 15.927], [3.274, 5.399, 24.443], [8.521, 1.895, 24.444], [9.594, 3.374, 18.594], [7.085, 4.819, 19.536], [-0.75, 1.403, 13.589], [4.891, 4.475, 12.759], [7.842, 4.837, 14.149], [6.491, 1.025, 17.417], [6.524, 7.396, 19.996], [9.975, 2.715, 16.006], [0.746, 4.377, 16.581], [5.454, 5.663, 17.372], [7.71, 6.731, 16.111], [8.439, 9.354, 15.65], [2.366, 10.599, 16.414], [5.63, 2.527, 11.0], [0.709, 8.025, 18.237], [6.716, 10.188, 19.766], [5.84, 3.332, 14.904], [7.286, 9.13, 12.392], [4.751, 0.682, 14.906], [2.832, 5.416, 13.497]]}, "run_times": ["melt and quench of 2 cells with the learned potential PET-MAD, 64 runs (164 atoms): 2,503 to 6,316 s each on 4 vCPUs (AMD EPYC, Intel Xeon).", "r²SCAN relaxation, 127 runs (164 atoms): 469 to 2,619 s each on 16 vCPUs (AMD EPYC, Intel Xeon).", "HSE06 single point, 4 runs (164 atoms): 750 to 1,124 s each on 16 vCPUs (AMD EPYC, Intel Xeon)."]}